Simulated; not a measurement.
{"formula": "ErPdSb", "space_group": "F-43m", "property": "relaxed structure and ground state", "method": {"name": "OFR2", "program": "VASP 6.6.1", "in_general": "The crystal is relaxed with density functional theory in VASP, a plane-wave PAW code, using OFR2, a meta-GGA functional that takes the density's Laplacian in place of the orbitals' kinetic energy, with spin. DFT starts from a learned potential's guess (PET-MAD or PET-OMat) where that lies near the starting structure, and from the starting structure too where the guess goes far. A few collinear magnetic orders are tried wherever a moment survives, and the relaxation keeps the starting symmetry unless such an order lowers it. All this is at 0 K, for perfectly ordered crystals, without zero-point energy, spin–orbit coupling, a Hubbard U or long-range dispersion forces. VASP gives the energies, forces and stresses, and our own optimiser moves the atoms and the cell, with the stress corrected for the finite cutoff. In our tests 14 of 17 magnets with up to four atoms gave a result, for 4 to 38 core-hours each, and most larger ones hadn't after three hours on 16 CPUs. Its stress missed its energy's slope by enough to move the volumes of elemental H, Mn and Fe by 4 to 5%, and its forces on Zr were noisy by up to 0.08 eV/Å. Two elements that it doesn't take here converged in it to energies that seem too low by over 0.1 eV per atom, and a compound could do the same.", "caveats": ["Holding 4f in the core can leave false steps in formation energy against La and Lu, which keep it in the valence. We haven't measured them in OFR2. A frozen 4f shell overstates the lanthanides' contraction. In our r²SCAN tests against measured cells, insulators' volumes were typically 2% too large with Pr or Nd and 1 to 2% too small with Dy to Tm, against 0.5% too large with Y, La or Lu.", "In our tests this functional took one or more elements, which it isn't run on, to energies that seem too low by over 0.1 eV per atom. A compound could do the same.", "Our PAW files hold the 4f electrons of Er in the core, as those of a trivalent ion, so its 4f moments and levels are left out unless a method treats that shell by name."]}, "notes": ["Er is calculated as trivalent, with its 4f electrons held in the core, so their moment and levels are left out.", "Holding 4f in the core can leave false steps in formation energy against La and Lu, which keep it in the valence. We haven't measured them in OFR2. A frozen 4f shell overstates the lanthanides' contraction. In our r²SCAN tests against measured cells, insulators' volumes were typically 2% too large with Pr or Nd and 1 to 2% too small with Dy to Tm, against 0.5% too large with Y, La or Lu."], "structure": {"cell": {"a": 6.469}, "sites": [["Er", "4a", 0, 0, 0], ["Pd", "4c", 0.25, 0.25, 0.25], ["Sb", "4b", 0.5, 0.5, 0.5]], "relaxed_in": "OFR2", "starting_structure": "a calculated one from the Materials Project", "before_relaxation": {"space_group": "F-43m", "cell": {"a": 6.524}, "sites": [["Er", "4a", 0, 0, 0], ["Pd", "4c", 0.25, 0.25, 0.25], ["Sb", "4b", 0.5, 0.5, 0.5]]}}, "values": {"volume_Å3_per_atom": 22.56, "density_g_per_cm3": 9.7, "formation_energy_eV_per_atom": -1.19, "band_gap_eV": 0.28, "least_direct_gap_eV": 1.07, "magnetic_order_without_4f_moments": "none"}, "notes_on_the_results": {"notes": ["Relaxed ErPdSb: space group F-43m, 3 atoms in the primitive cell, 22.56 Å³ per atom, 9.70 g/cm³", "Neighbours: Er has 4 Pd at 2.80 Å and 6 Sb at 3.23 Å. Pd has 4 Sb at 2.80 Å and 4 Er at 2.80 Å. Sb has 4 Pd at 2.80 Å and 6 Er at 3.23 Å.", "Formation energy: −1.190 eV per atom, from hcp Er (space group P6_3/mmc), fcc Pd (space group Fm-3m, ferromagnetic in OFR2, unlike the real metal) and rhombohedral Sb (space group R-3m).", "Magnetism: no moments survive from a start with parallel spins. Er's 4f moment is left out, since its 4f electrons are held in the core.", "Band gap (OFR2): 0.28 eV, indirect, from Γ to X. The least direct gap is 1.07 eV, at a point near k = (0.08, 0.03, 0). Here k is in the reciprocal axes of the conventional cell."]}, "run_times": {"this_calculation": ["VASP, OFR2 single point, 3 runs (3 atoms): from 43 s (4×4×4 k-mesh, spin-polarised, light settings) to 77 s (8×8×8 k-mesh) on 4 vCPUs (Intel Xeon), summing to 3.1 min.", "The learned potential PET-OMat, finite-difference Hessian to precondition DFT's relaxation (3 atoms): 15 s on 4 vCPUs (AMD EPYC).", "VASP, OFR2 relaxation (3 atoms, 5×5×5 k-mesh, 3 steps): 3.7 min on 4 vCPUs (Intel Xeon).", "VASP, OFR2 single point with band energies (3 atoms, 7×7×7 k-mesh, bands at 135 k-points): 4.0 min on 4 vCPUs (AMD EPYC).", "Together these used 44 vCPU-minutes."]}}